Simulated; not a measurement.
{"formula": "Sr2MgZn4Sn3", "space_group": "P-4m2", "property": "surface energy and work function", "of": {"face": "(0 0 1)", "terminations": ["half a plane of Sr, with Sn at 1.25 Å beneath it as cut", "half a plane of Sr, with Zn at 1.40 Å beneath it as cut"]}, "method": {"name": "r²SCAN on a slab", "program": "dft", "known_error": "In our r²SCAN tests, work functions were 0.2 eV too low on average and up to 0.7 (37 faces of 16 crystals), and five elements' mean surface energies within 21% of measurement; compounds' are untested."}, "notes": ["The surface stress is rough: in our test on one face of a metal, it went from 0.8 to 1.9 N/m with the mesh and the thickness.", "The cut leaves half of one plane on each side, and a face that ends in a whole plane can have very different values.", "The cut breaks 19.6 Sr–Zn (3.48 to 3.59 Å), 14.7 Sr–Sn (3.43 to 3.77 Å), 4.9 Sr–Mg (3.77 Å) and 4.9 Zn–Sn (2.65 Å) bonds per nm², for the two new faces together.", "The slab's two sides differ, so its energy and stress are their means, and any pair of numbers is in the order of the terminations.", "The slab is bare and stoichiometric. A learned potential (PET-OMat) chose its cut and starting positions, from which r²SCAN relaxed it, with its middle held. A reconstruction may have been missed, and no other thickness was tried.", "The values leave out spin–orbit coupling."], "structure": {"cell": {"a": 4.515, "c": 11.637}, "sites": [["Sr", "2g", 0, 0.5, 0.2596], ["Mg", "1a", 0, 0, 0], ["Zn", "1c", 0.5, 0.5, 0.5], ["Zn", "1d", 0, 0, 0.5], ["Zn", "2g", 0, 0.5, 0.8605], ["Sn", "1b", 0.5, 0.5, 0], ["Sn", "2g", 0, 0.5, 0.6331]], "relaxed_in": "r²SCAN", "starting_structure": "a calculated one from the Alexandria database", "slab": {"atoms": 20, "thickness_A": 11.6, "surface_cell": {"a": 4.51, "b": 9.03, "gamma": 90.0}}}, "values": {"mean_surface_energy_J_per_m2": 0.93, "work_function_eV": [3.1, 2.42], "mean_tensile_surface_stress_averaged_over_directions_N_per_m": 0.4, "outer_atoms_move_out_from_slab_middle_A": [{"Sr": -0.31}, {"Sr": -0.41}]}, "ground_state": {"method": "r²SCAN", "program": "dft", "energy_above_hull_meV_per_atom": 42, "magnetic_order": "none"}, "notes_on_the_results": {"notes": ["Another cut of this face gives 0.84 J/m², as the mean of its two sides."]}, "run_times": {"this_property": ["The learned potential PET-OMat, first guess at the structure, which DFT may not use (10 atoms): 7 s on 4 vCPUs (Intel Xeon).", "The learned potential PET-OMat, screening and relaxations of candidate slabs, 3 runs (at most 112 atoms): from 29 s (1 face) to 4.7 min (13 faces) on 16 vCPUs (AMD EPYC), summing to 5.8 min.", "r²SCAN relaxation in a fixed cell, 4 runs (cell with vacuum): from 29 s (10 atoms, 64 k-points, 5 steps) to 93 s (30 atoms, 32 k-points, 5 steps) on 16 vCPUs, summing to 4.5 min.", "r²SCAN single point, 7 runs: from 14 s (10 atoms, 864 k-points) to 2.0 min (40 atoms, 45 k-points, cell with vacuum) on 16 vCPUs (Intel Xeon), summing to 7.6 min.", "r²SCAN single point (10 atoms, 144 k-points, cell with vacuum): 1.8 min on 4 vCPUs (Intel Xeon).", "Together these used 4.9 vCPU-hours.", "These runs were for 4 cuts of its faces together."]}}